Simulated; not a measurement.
{"formula": "FrLiCdS2", "space_group": "I-4m2", "property": "electric field gradients and quadrupole couplings", "method": {"name": "r²SCAN+rVV10", "program": "dft", "known_error": "In our tests on 74 crystals, 83 quadrupole couplings of various elements lay typically 10% from the measured ones, and within 25% four times in five, though small ones can be far off."}, "notes": ["The gradients are for atoms at rest. Vzz is the tensor's principal value of largest size. A coupling is the size of eQVzz/h, for the isotope's tabulated quadrupole moment Q (Stone, IAEA, INDC(NDS)-0833, 2021).", "We haven't compared a gradient at Fr with measurement, so the known error doesn't cover it.", "The values leave out spin–orbit coupling.", "The remaining notes are on the crystal's structure and ground state.", "Nearly all the compounds of Fr from which the hull is built are copies of like elements' compounds, so a missing competing phase is likelier than usual.", "The gap in r²SCAN+rVV10 is typically 20 to 30% too narrow, by our tests."], "caution": "Some of these results are doubtful; see the notes after them.", "structure": {"cell": {"a": 4.254, "c": 14.328}, "sites": [["Fr", "2a", 0, 0, 0], ["Li", "2c", 0, 0.5, 0.25], ["Cd", "2d", 0, 0.5, 0.75], ["S", "4e", 0, 0, 0.3475]], "relaxed_in": "r²SCAN+rVV10", "starting_structure": "a guess, made by putting other elements into another crystal's structure, with its cell estimated from like compounds, by learned potentials and a fit to DFT's volumes"}, "values": {"sites": {"Fr": {"Vzz_1e21_V_per_m2": -4.0, "asymmetry": 0.0}, "Li": {"Vzz_1e21_V_per_m2": -0.021, "asymmetry": 0.0, "Vzz_axis": "along c", "isotope": "7Li", "quadrupole_coupling_size_MHz": 0.021, "highest_NQR_line_MHz": 0.01}, "Cd": {"Vzz_1e21_V_per_m2": 4.25, "asymmetry": 0.0}, "S": {"Vzz_1e21_V_per_m2": 6.26, "asymmetry": 0.88, "isotope": "33S", "quadrupole_coupling_size_MHz": 10.5, "highest_NQR_line_MHz": 5.89}}}, "ground_state": {"method": "r²SCAN+rVV10", "program": "dft", "energy_above_hull_meV_per_atom": 0, "magnetic_order": "none"}, "notes_on_the_results": {"notes": ["Where the asymmetry is near 1, Vzz's sign and axis say little."]}, "run_times": {"this_property": ["r²SCAN+rVV10 single point with electric field gradients (5 atoms, 288 k-points): 14 s on 4 vCPUs (Intel Xeon)."]}}